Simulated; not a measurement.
{"formula": "Sn5GeSb4", "space_group": "I4/mmm", "property": "Bader charges", "method": {"name": "r²SCAN+rVV10, with Bader's analysis of the density", "program": "our DFT code", "known_error": "In our tests on over 100 crystals, our DFT code's and VASP's mean charges of an element differed by 0.01 e in the median, and by about 0.3 e at most, in perchlorates, where our DFT code's match a calculation with all the electrons."}, "notes": ["Sites are numbered by element in the order of the structure's list, and are given only where an element's atoms differ by 0.05 e or more.", "A Bader charge is not an oxidation state: in a salt it's usually smaller, and in an alloy it also counts how the atoms share the space.", "Our own script averages the atoms' charges, and gives any maximum of the density on a bond between two like atoms of a non-metal or metalloid to those atoms.", "Electrons between the atoms, as in an electride, count as an atom's unless the density has a maximum there.", "The values leave out spin–orbit coupling."], "structure": {"cell": {"a": 4.27, "c": 30.15}, "sites": [["Sn", "2a", 0, 0, 0], ["Sn", "4e", 0, 0, 0.2012], ["Sn", "4e", 0, 0, 0.4054], ["Ge", "2b", 0, 0, 0.5], ["Sb", "4e", 0, 0, 0.1005], ["Sb", "4e", 0, 0, 0.3021]], "relaxed_in": "r²SCAN+rVV10", "starting_structure": "a calculated one from the Alexandria database"}, "values": {"mean_charges_e": {"Sn": 0.36, "Ge": -0.35, "Sb": -0.36}, "charges_of_unlike_sites_e": {"Sn1": 0.3, "Sn2": 0.36, "Sn3": 0.37}, "mean_basin_volumes_Å3": {"Sn": 25.3, "Ge": 25.4, "Sb": 30.8}}, "ground_state": {"method": "r²SCAN+rVV10", "program": "our DFT code", "energy_above_hull_meV_per_atom": 70, "magnetic_order": "none"}, "run_times": {"this_property": ["Our DFT code, r²SCAN+rVV10 single point with Bader charges (10 atoms, 324 k-points): 43 s on 4 vCPUs (Intel Xeon)."]}}